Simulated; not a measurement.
{"formula": "K2ThMo3O12", "space_group": "C2/c", "property": "Bader charges", "method": {"name": "r²SCAN, with Bader's analysis of the density", "program": "our DFT code", "known_error": "In our tests on over 100 crystals, our DFT code's and VASP's mean charges of an element differed by 0.01 e in the median, and by about 0.3 e at most, in perchlorates, where our DFT code's match a calculation with all the electrons."}, "notes": ["Sites are numbered by element in the order of the structure's list, and are given only where an element's atoms differ by 0.05 e or more.", "A Bader charge is not an oxidation state: in a salt it's usually smaller, and in an alloy it also counts how the atoms share the space.", "Our own script averages the atoms' charges, and gives any maximum of the density on a bond between two like atoms of a non-metal or metalloid to those atoms.", "The values leave out spin–orbit coupling.", "The remaining notes are on the crystal's structure and ground state.", "In a wide-gap oxide of Ti, V, Nb, Ta, Mo or W, the gap in r²SCAN is typically 0 to 15% below the measured edge of absorption, by our tests."], "structure": {"cell": {"a": 18.284, "b": 12.028, "c": 5.408, "beta": 101.63}, "sites": [["K", "8f", 0.1842, 0.1132, 0.5095], ["Th", "4e", 0, 0.368, 0.25], ["Mo", "4e", 0, 0.0967, 0.25], ["Mo", "8f", 0.1504, 0.3956, 0.8705], ["O", "8f", 0.0449, 0.2044, 0.4642], ["O", "8f", 0.0697, 0.4543, 0.6318], ["O", "8f", 0.0689, 0.024, 0.1318], ["O", "8f", 0.1023, 0.3168, 0.0664], ["O", "8f", 0.204, 0.303, 0.7432], ["O", "8f", 0.2093, 0.4806, 0.089]], "relaxed_in": "r²SCAN", "starting_structure": "a calculated one from the Materials Project"}, "values": {"mean_charges_e": {"K": 0.89, "Th": 2.86, "Mo": 2.74, "O": -1.07}, "charges_of_unlike_sites_e": {"O1": -1.09, "O2": -1.24, "O3": -1.02, "O4": -1.08, "O5": -0.94, "O6": -1.04}, "mean_basin_volumes_Å3": {"K": 19.8, "Th": 17.4, "Mo": 10.0, "O": 16.4}}, "ground_state": {"method": "r²SCAN", "program": "our DFT code", "energy_above_hull_meV_per_atom": 55, "magnetic_order": "none"}, "notes_on_the_results": {"notes": ["The basins leave out 2% of the cell, where the density is under 0.001 electrons per bohr³.", "The remaining notes are on the crystal's structure and ground state.", "The crystal lies 55 meV per atom above another structure of this formula, a measured one (COD 2020751) in space group C2/c too but with its atoms arranged differently."]}, "run_times": {"this_property": ["Our DFT code, r²SCAN single point with Bader charges (36 atoms, 60 k-points): 21 s on 16 vCPUs (Intel Xeon)."]}}